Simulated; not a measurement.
{"formula": "Sr2In2O5", "space_group": "Ima2", "property": "point defect", "of": {"defect": "In on Sr's site"}, "method": {"name": "DD-RSH-CAM supercell at one k-point, with the atoms held where r²SCAN left them after a search in PBEsol, and corrected for its size", "program": "VASP 6.6.1, with our DFT code for the band gap and the permittivities, and pydefect 0.10.1 for the correction", "known_error": "This sort of defect wasn't checked systematically, but donors' levels deeper than 0.1 eV were 0.4 eV from measured ones on average, and anion vacancies' 0.2 eV."}, "notes": ["Charges from +1 to −1 were calculated, in a supercell of 90 atoms whose images lie 12.2 Å apart. There, at one mean-value k-point, away from Γ, VASP relaxed nine defect structures with PBEsol, and then, with r²SCAN, the best at each charge that the defect held. A relaxation stops, often at its first step in the second functional, once it is predicted to gain under 4 meV more in the first or 8 meV in the second, and that gain is counted. One that runs out of steps may have up to 50 meV left. The size correction (after Kumagai and Oba) uses a static permittivity of 11.4 to 15.8 by axis.", "In our tests on nine oxides of Zn, Cd or main-group metals, DD-RSH-CAM's gap was always wider than the measured one, by 0.7 eV on average. So this gap may be too wide, and levels may lie nearer one edge or both than is given.", "The remaining notes are on the crystal's structure and ground state.", "The gap of an oxide of Zn, Cd, In or tetravalent Sn in r²SCAN is often half the real one."], "caution": "Some of these results are doubtful; see the notes after them.", "values": {"host_band_gap_eV": 3.56, "stable_charges": [1, -1], "further_charges_may_be_stable": true, "transition_levels": [{"charges": "+1/-1", "above_valence_band_eV": 3.23, "below_conduction_band_eV": 0.33}]}, "structure": {"cell": {"a": 15.862, "b": 6.066, "c": 5.837}, "sites": [["Sr", "8c", 0.107, 0.025, 0], ["In", "4a", 0, 0, 0.4866], ["In", "4b", 0.25, 0.5634, 0.028], ["O", "4b", 0.25, 0.6178, 0.3858], ["O", "8c", 0.0161, 0.7442, 0.2403], ["O", "8c", 0.1385, 0.0782, 0.4436]], "relaxed_in": "r²SCAN", "starting_structure": "a measured one from the Crystallography Open Database"}, "ground_state": {"method": "r²SCAN", "program": "our DFT code", "energy_above_hull_meV_per_atom": 46, "magnetic_order": "none"}, "notes_on_the_results": {"notes": ["VASP then ran DD-RSH-CAM on three of the defect's structures and on the perfect cell, with the atoms held. Those are the states that were stable in r²SCAN or might become so, and the hybrid hasn't tested any other charge. The valence-band top is the perfect cell's highest level, moved by r²SCAN's step from its k-point to the true top, and the gap of 3.6 eV is DD-RSH-CAM's by our DFT code. DD-RSH-CAM's share of exact exchange falls from 100% at short range to 26% at long range, which is the inverse of the crystal's electronic permittivity, and is half way between at 0.4 Å.", "As the Fermi level rises through the gap, the defect's charge goes from +1 to −1. (+1/−1) lies 3.23 eV above the valence-band top and 0.33 eV below the conduction-band bottom. It takes more than one electron at once (negative U), and there the charge 0 lies 0.31 eV higher by a hydrogen-like estimate.", "Counting from the valence-band top, the study from r²SCAN's energies, in HSE06's gap of 2.3 eV, has (+1/0) shallow, about 0.027 eV from the conduction-band bottom by a hydrogen-like model.", "At a charge of +1, it has 6 O at 2.25 to 2.33 Å, where Sr had 7 O at 2.48 to 2.81 Å (of which 1 O is now 3.19 Å away). At a charge of −1, it has 3 O at 2.31 to 2.54 Å, where Sr had 7 O at 2.48 to 2.81 Å (of which 4 O are now 3.03 to 3.22 Å away), and lies 0.4 Å off the site.", "At a charge of −1 the extra electrons spread widely from each of the search's usual starting structures that settled in PBEsol, whose conduction band lies too low. So four distorted starting structures were relaxed again at a k-point where that band lies 0.41 eV higher. The lowest structure that kept those electrons localised was relaxed in r²SCAN at the usual k-point, and kept them there too.", "Places off the site weren't searched at a charge of +1, and so small an ion may lie lower at one. Only the nearest neighbours are listed, so longer bonds may be left out.", "A charge of 0 came out stable in r²SCAN, and here its energy is only an estimate, so the level that skips it may be false."]}, "run_times": {"this_property": ["Our DFT code, r²SCAN DFPT permittivity and Born charges with their ground state (18 atoms, 120 k-points, further k-points of its own for the field's response): 5.2 min on 4 vCPUs (Intel Xeon 6975P-C).", "Our DFT code, RPA@r²SCAN dielectric matrix at one q-point with its ground state (18 atoms, 4 k-points, 1,172 empty bands, 150 eV screening cutoff): 31 s on 16 vCPUs (AMD EPYC).", "Our DFT code, DD-RSH-CAM single point (18 atoms, 64 k-points): 4.8 min on 16 vCPUs (Intel Xeon).", "Our DFT code, r²SCAN single point (18 atoms, 32 k-points): 14 s on 4 vCPUs (Intel Xeon 6975P-C).", "Our DFT code, HSE06 single point (18 atoms, 64 k-points): 2.0 min on 16 vCPUs (AMD EPYC).", "Our DFT code, r²SCAN single point with band energies (18 atoms, 64 k-points, bands at 4 k-points): 25 s on 4 vCPUs (Intel Xeon).", "Our DFT code, r²SCAN DFPT Γ-point phonons, permittivity and Born charges with their ground state (18 atoms, 120 k-points, further k-points of its own for the field's response): 1.8 min on 16 vCPUs (AMD EPYC).", "pydefect, finite-size charge corrections, 12 runs: 2 s each on 4 vCPUs, summing to 24 s.", "Its runs, timed or not, include those on the perfect crystal, and the semilocal search for the defect's structures."]}}